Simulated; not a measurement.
{"fragment": "Al(CH3CH(CH2)CH3)Cl", "formula": "AlC4H9Cl", "abbreviations": {"CH3CH(CH2)CH3": "isobutyl, C4H9"}, "face": "RhAl(110)", "about": "Part of a network of reactions for the thermal atomic layer deposition of RhAl on itself. The slab was cut from the crystal at rev-vdW-DF2's lattice (a = 2.990 Å), and is 6.4 Å thick, with its lowest 50% of atoms held and Al and Rh outermost. In rev-vdW-DF2 it had the lowest surface energy of 8 endings of 5 low-index faces that aren't polar, each in its smallest cell, at chemical potentials midway between those of the film's equilibria with its two neighbouring solids. In rev-vdW-DF2's tests of this slab with Cl, CO and an adatom, a finer k-mesh than the energies' moved an energy of adsorption by up to 0.04 eV (2.3%), a wider cell (where the site was the same) by 0.009 eV (0.5%), and more held layers by 0.06 eV (3.7%), where the percentages are of those energies' mean size.", "method": "Plane-wave PAW DFT. rev-vdW-DF2 made the structures and vibrations, from starts that learned potentials proposed, and r²SCAN+rVV10, optB88-vdW and RPBE are single points on those structures. optB88-vdW is close kin to rev-vdW-DF2, so their agreement shows little, and RPBE has no dispersion, so it binds large fragments too weakly. A star marks what is adsorbed. Each fragment is alone in its cell on a clean face, where a film that grows is crowded and rough. Energies are electronic, with no zero-point energy unless they say so. The slab is Al32Rh32, with its lowest 32 atoms held, in a cell of 1.01 nm² by 25 Å, with a dipole correction. Its k-mesh is 2×2 shifted for structures and 3×3 for energies, which are extrapolated from a Gaussian smearing of 0.2 eV. Each energy had a search for lower electronic states. rev-vdW-DF2's also tested for a magnet, and the other methods have spin only where it found one. Free molecules and solids were relaxed in rev-vdW-DF2 too, in cells and meshes of their own, and each method has one cutoff for them and the slab. Atoms count as bonded within 1.22 times the sum of their covalent radii plus 0.1 Å, and hollows of different stacking aren't told apart. Wavenumbers are with the slab held still, so by the reduced mass the stretch of a bond to one of its atoms is too low, by up to about half where that atom is much the lighter.", "search": "The learned potential PET-MAD relaxed 112 starts, which were made by docking it at random sites. It then tried 96 changes to the lowest. Another learned potential relaxed 144 more starts. DFT relaxed 5 of the proposed structures.", "known_errors": ["Against 9 binding energies of H, O and small molecules on Ru, Rh and Ir, derived from measurements, the mean absolute error was 0.33 eV (29% of the mean size) in rev-vdW-DF2, 0.49 (43%) in r²SCAN+rVV10, 0.33 (29%) in optB88-vdW and 0.29 (25%) in RPBE. In rev-vdW-DF2, all of them were too strong. RPBE's error is mostly that of NH₃ and two alkanes, which it binds too weakly or not at all. In rev-vdW-DF2, 7 differences between them of over 0.2 eV (0.61 on average) were 25% off, and 100% had the right sign. So rev-vdW-DF2 missed our pass mark (0.2 eV and 25%, with differences under 50% off and 85% right in sign). Trends between faces are barely tested. No measured case had a halogen, a precursor or a large ligand, or was on Mo or a compound.", "In all 26 whole reactions that were checked against tabulated enthalpies (of metal halides, carbonyls and RuO₄), all four methods put the way from the gaseous precursor to the film too far uphill, by a mean 1.6 to 1.9 eV a molecule (47% to 57% of the mean size). Their spread doesn't show this error, and how it's shared among the steps is unknown.", "A random 75 early fragments were searched again, about three times as hard and from another seed. In rev-vdW-DF2 that found a state over 0.1 eV lower (3% of a mean formation energy) in 6 of them, by at most 0.8 eV. The larger ones among them had had about 50 to 65 starts on PET-MAD, where later ones have 112."], "first_starts_that_became_something_else_on_PET-MAD": {"Al(CH3CH(CH2)CH3)* + Cl*": 16, "AlCl* + CH3CH(CH2)CH3*": 1}, "formation_energy_eV": {"reaction": "Al(solid) + 4 CH4(g) + HCl(g) → Al(CH3CH(CH2)CH3)Cl* + 4 H2(g)", "rev-vdW-DF2": -0.39, "r²SCAN+rVV10": -0.23, "optB88-vdW": -0.62, "RPBE": 1.13, "range": "1.75 eV, 295% of their mean size (0.39 eV without RPBE)", "signs": "differ, but only by RPBE's"}, "in_rev-vdW-DF2": {"bonded": "Al to 2 Al and 2 Rh; Cl to 1 Al", "bonds_to_the_slab_Å": {"Al1–Rh(s)": [2.54, 2.58], "Al1–Al(s)": [2.83, 3.0], "Cl15–Al(s)": [2.54]}, "own_bonds_Å": {"Al1–C2": 1.98, "C2–C5": 1.54, "C5–C7": 1.53, "C5–C11": 1.53, "Al1–Cl15": 2.29}, "bader_charge_e": 0.39, "bader_charges_e": {"Al1": 1.95, "C2": -0.67, "C5": 0.07, "C7": 0.03, "C11": 0.01, "Cl15": -0.85}, "work_function_eV": {"clean": 5.05, "with_it": 4.94}, "d_band_centre_of_the_bonded_atoms_when_clean_eV": -1.61, "largest_move_of_a_slab_atom_Å": 0.14, "wavenumbers_cm-1": "24 45 60 66 73 81 126 133 181 194 242 272 332 350 374 425 605 641 803 891 935 939 991 1037 1127 1157 1174 1283 1300 1344 1362 1384 1429 1434 1445 1450 2727 2894 2912 2925 2948 2970 2988 2992 2997", "structure_Å": "Al1 0.00 0.00 1.97; C2 0.87 -0.78 3.57; H3 0.66 -0.16 4.46; H4 0.34 -1.74 3.72; C5 2.38 -1.02 3.44; H6 2.61 -1.36 2.40; C7 2.88 -2.14 4.35; H8 2.69 -1.89 5.41; H9 2.36 -3.09 4.13; H10 3.96 -2.30 4.23; C11 3.17 0.27 3.67; H12 3.04 0.61 4.71; H13 2.81 1.09 3.01; H14 4.24 0.13 3.48; Cl15 -1.82 1.22 2.65; Al(s) -1.76 1.21 0.12; Al(s) 1.78 -1.30 -0.07; Rh(s) 0.87 1.14 -0.13; Rh(s) -0.82 -1.25 -0.13"}, "run_times": ["a search for a fragment's poses with the learned potential PET-MAD (79 atoms): 493 s on 16 vCPUs (Intel Xeon).", "relaxations with a learned potential, and not DFT (79 atoms): 33 s on one shared H100.", "rev-vdW-DF2 relaxation of a slab, 6 runs (64 to 79 atoms): 21 to 271 s each on 16 vCPUs (AMD EPYC, Intel Xeon).", "rev-vdW-DF2 single point on a slab, with a search for lower electronic states, 3 runs (64 to 79 atoms): 12 to 228 s each on 16 vCPUs (AMD EPYC).", "r²SCAN+rVV10 single point on a slab, with a search for lower electronic states, 2 runs (64 to 79 atoms): 72 to 96 s each on 16 vCPUs (AMD EPYC).", "optB88-vdW single point on a slab, with a search for lower electronic states, 2 runs (64 to 79 atoms): 21 to 59 s each on 16 vCPUs (AMD EPYC, Intel Xeon).", "RPBE single point on a slab, with a search for lower electronic states, 2 runs (64 to 79 atoms): 18 to 63 s each on 16 vCPUs (AMD EPYC, Intel Xeon).", "rev-vdW-DF2 force constants of an adsorbate by finite differences in the DFT code, 3 runs (79 atoms): 397 to 824 s each on 16 vCPUs (AMD EPYC, Intel Xeon)."]}